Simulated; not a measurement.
{"material": "amorphous SiO₂/largely crystalline HfO₂ with an oxide layer of Tc", "family": "dipole layers between amorphous silica and largely crystalline hafnia", "design": {"dopant": "Tc", "codopant": null, "share": 50}, "added_cations_1e14_per_cm2": {"Tc": 7.26}, "method": "Learned potentials made this structure. NEP89 quenched the two films, and PET-MAD relaxed them, and then, with every mass set to 25 u, melted the middle of the stack at 5000 K, held it at 3200 K for 4.5 ps, cooled it to 1400 K in 9 ps and then to 100 K, and relaxed it. r²SCAN at 500 eV (PAW, Γ point, dipole correction) then relaxed it for up to 12 steps, towards 0.12 eV/Å. Atoms tagged 0 stayed where the potentials put them, and those tagged 2 moved as one body. The undoped stacks' and crystalline oxides' values were calculated beforehand in the DFT code, with the same PAW files. A threshold shift is the vacuum step of a blank, which is the same stack with a layer of HfO₂, less this stack's. In trials with Tc alone, no chain of bonds joined the silica to the hafnia in 8 of 11 cells. The shift of such a cell is that of two separate faces with the oxide between them, and not of a bonded gate stack.", "check_against_measurements": "This method missed its check: for six elements, differences between mean shifts were 0.32 V off, where 0.25 was allowed and predicting no change gives 0.44. That supports a large change's direction, and not its size. The other quantities are unchecked. No measured shift was compared for Tc.", "limits": "There is no silicon channel, gate metal or fixed charge, and the layer was put at the interface by hand. The potentials have no explicit long-range electrostatics. PET-MAD's energies favour large dipoles more than r²SCAN's do, so it probably exaggerates differences between layers. The slab's free faces can set its gap. The melt's height is fixed by an assumed volume for each oxide, which the added thickness mostly repeats.", "note": "This is one small glass. Its step scatters from glass to glass by 0.6 to 1.2 V, depending on the layer, so only the mean of many is a prediction. A state's shares are as the DFT code divides it among the atoms, and another division would give other shares.", "zero_of_the_shifts": "The blank only adds HfO₂ to HfO₂, which should shift nothing, yet its vacuum step lies 0.26 ± 0.05 V from that of the stack with no layer, for an unknown cause. So the zero of these shifts is unsure by about that much, and those from the blank were mostly more negative than the measured ones.", "r2SCAN": {"vacuum_step_hafnia_less_silica_eV": -0.825, "slab_gap_eV": 0.802, "highest_filled_state_shares": {"O": 0.95, "Si": 0.0, "Hf": 0.04, "Tc": 0.0}, "lowest_empty_state_shares": {"O": 0.49, "Si": 0.0, "Hf": 0.02, "Tc": 0.49}, "threshold_shift_V": -0.734, "largest_force_left_eV_per_angstrom": 0.104, "dopants": {"Tc": {"effective_coordination_number": 3.95, "oxygen_bond_angstrom": 1.722, "share_of_its_oxygens_on_Si": 0.03, "share_of_its_oxygens_on_Hf": 0.53}}, "Si_O_Si_bridges": 47, "oxygens_on_one_Si": 2, "O_O_bonds": 0}, "structure_from_the_learned_potentials": {"cell_angstrom": [10.5, 10.5, 33.0], "elements": "O O Si O O O O Si Si O O Si O O O Si O O Si Si Si O O Si O O O Si O O Si Si O O O O O Si Si O O O Si Si O O Si O O Si O O O O O O O O O Si O Si Si O O O O Si Si O O Si O Hf O Hf O Hf Hf O O Hf Hf O O O O Hf O O O O O O O Hf O Hf O Hf O Hf O O Hf O O Hf O O O Hf O Hf O O O O O Hf O O O Hf O O O O Hf Hf O Hf Hf Hf O O O Hf O O O O O Hf Tc O O Tc O Tc O O O O Tc O O O O Tc O O O Tc O O O O O O Tc O Tc O O O O O O O", "tags": "011101000101001110010010000011001100010010101110111010100001101011110111112211121121222211222112111112122111222222221111121112121221121222211222111111111111111111111111111111111111", "positions_angstrom": [[2.293, 9.936, 7.474], [7.938, 0.5, 10.134], [5.19, 7.526, 12.309], [3.086, 5.011, 11.19], [10.026, 10.475, 7.679], [9.435, 6.339, 12.591], [7.614, 9.796, 6.37], [3.198, 8.731, 6.88], [0.568, 2.601, 8.947], [3.747, 1.045, 12.788], [9.346, 1.275, 5.582], [3.302, 9.99, 12.981], [1.461, 1.271, 8.955], [9.196, 4.045, 5.714], [5.567, 2.837, 12.366], [6.368, 5.996, 10.046], [6.73, 7.402, 12.895], [6.15, 9.936, 8.526], [1.002, 10.329, 8.374], [6.848, 3.649, 11.824], [3.392, 6.002, 7.756], [3.493, 7.612, 8.032], [7.309, 4.859, 12.798], [0.441, 7.893, 6.079], [5.853, 1.203, 6.564], [0.282, 7.858, 7.721], [1.754, 5.787, 7.822], [6.083, 5.442, 7.021], [7.778, 6.495, 10.683], [5.39, 0.549, 10.918], [0.398, 6.431, 8.531], [9.341, 2.633, 6.503], [6.32, 4.413, 10.461], [3.716, 2.594, 10.512], [2.081, 8.043, 5.807], [0.166, 2.857, 7.405], [4.703, 9.292, 6.398], [3.083, 3.974, 9.963], [6.062, 10.117, 6.909], [10.09, 9.16, 5.498], [2.526, 4.629, 13.742], [6.029, 2.026, 9.025], [2.837, 5.751, 12.562], [9.2, 10.286, 6.274], [0.829, 9.494, 9.745], [1.535, 3.741, 9.553], [0.564, 9.856, 11.303], [9.614, 5.577, 7.936], [10.128, 0.668, 11.562], [4.585, 1.778, 11.632], [9.721, 2.521, 9.806], [6.267, 6.156, 8.464], [4.166, 6.502, 13.075], [4.55, 5.86, 6.555], [1.98, 9.886, 12.051], [10.116, 6.56, 5.567], [7.469, 5.895, 6.248], [5.995, 3.833, 7.025], [8.076, 2.392, 7.483], [6.39, 0.571, 9.666], [4.493, 8.97, 12.463], [9.087, 5.544, 6.359], [8.96, 1.55, 10.842], [3.85, 4.76, 8.726], [10.258, 8.566, 11.834], [1.537, 6.698, 12.455], [5.254, 6.958, 10.769], [0.129, 7.012, 11.706], [6.465, 2.39, 7.507], [8.07, 2.584, 11.712], [0.323, 6.539, 10.138], [7.84, 6.322, 12.315], [6.446, 7.085, 23.537], [2.335, 0.685, 19.517], [4.625, 0.485, 25.492], [8.117, 1.746, 27.071], [3.003, 9.914, 23.694], [0.681, 10.346, 22.888], [1.462, 6.485, 23.507], [6.363, 2.898, 27.5], [8.993, 6.522, 22.893], [4.366, 4.01, 19.905], [9.864, 4.332, 25.969], [6.724, 4.467, 23.643], [4.625, 5.734, 25.487], [9.87, 0.456, 27.446], [1.114, 0.49, 25.488], [4.619, 6.994, 27.069], [3.127, 2.469, 20.41], [8.539, 2.427, 19.408], [9.873, 8.147, 27.498], [8.121, 8.462, 25.685], [4.622, 8.461, 25.68], [3.279, 7.249, 23.618], [7.11, 0.164, 19.929], [4.618, 1.746, 27.071], [0.827, 8.744, 16.098], [4.681, 0.609, 23.402], [6.419, 9.807, 23.847], [3.187, 8.65, 21.984], [1.956, 10.182, 21.156], [1.115, 1.747, 27.07], [7.18, 5.77, 21.059], [1.114, 3.214, 25.679], [1.117, 6.997, 27.065], [7.828, 8.484, 21.302], [2.811, 7.923, 19.972], [2.975, 9.025, 16.361], [6.374, 0.456, 27.443], [4.617, 3.208, 25.677], [2.867, 5.705, 27.431], [9.87, 9.584, 25.972], [8.113, 5.74, 25.488], [2.866, 4.327, 25.966], [8.115, 3.213, 25.681], [1.109, 5.738, 25.485], [1.194, 8.27, 22.608], [0.703, 3.692, 20.802], [9.223, 6.949, 16.6], [10.014, 2.035, 20.884], [0.573, 1.456, 19.356], [2.868, 8.144, 27.497], [4.592, 7.186, 21.474], [4.817, 6.021, 23.135], [7.59, 7.179, 18.776], [6.368, 5.705, 27.444], [9.708, 0.262, 21.664], [6.368, 8.146, 27.502], [2.346, 3.354, 22.287], [6.373, 9.58, 25.974], [8.125, 0.489, 25.49], [1.025, 5.383, 19.838], [7.816, 8.512, 23.387], [6.366, 4.331, 25.971], [2.702, 4.69, 23.84], [9.865, 2.898, 27.498], [2.868, 0.455, 27.439], [8.119, 6.994, 27.073], [2.866, 2.896, 27.496], [3.552, 2.15, 23.224], [9.669, 9.356, 23.889], [1.12, 8.464, 25.675], [9.864, 5.706, 27.441], [2.871, 9.58, 25.972], [8.36, 4.873, 23.063], [2.401, 10.198, 17.776], [7.772, 9.301, 16.34], [10.386, 7.916, 17.321], [9.817, 4.288, 23.862], [2.366, 5.166, 15.485], [5.842, 2.598, 19.632], [2.629, 6.864, 15.543], [9.456, 2.42, 16.682], [9.687, 8.975, 18.432], [8.1, 7.027, 20.35], [0.977, 6.865, 18.195], [8.603, 3.796, 21.741], [9.775, 6.576, 20.307], [4.458, 0.458, 19.262], [8.896, 3.355, 17.956], [6.735, 1.245, 17.116], [7.521, 4.195, 17.486], [4.936, 9.631, 16.405], [5.731, 0.965, 20.376], [6.582, 0.434, 14.482], [3.482, 4.352, 16.436], [0.819, 4.806, 15.999], [2.954, 9.69, 14.511], [10.127, 4.503, 18.454], [2.791, 4.955, 19.154], [6.525, 10.413, 16.084], [0.898, 1.921, 22.584], [4.368, 7.359, 19.291], [4.656, 10.105, 21.6], [6.003, 1.582, 22.034], [5.241, 5.821, 19.264], [5.514, 8.56, 19.376], [4.356, 4.486, 21.768], [1.659, 5.716, 21.734], [3.845, 7.504, 17.627]]}, "structure_after_r2SCAN": {"cell_angstrom": [10.5, 10.5, 33.0], "elements": "O O Si O O O O Si Si O O Si O O O Si O O Si Si Si O O Si O O O Si O O Si Si O O O O O Si Si O O O Si Si O O Si O O Si O O O O O O O O O Si O Si Si O O O O Si Si O O Si O Hf O Hf O Hf Hf O O Hf Hf O O O O Hf O O O O O O O Hf O Hf O Hf O Hf O O Hf O O Hf O O O Hf O Hf O O O O O Hf O O O Hf O O O O Hf Hf O Hf Hf Hf O O O Hf O O O O O Hf Tc O O Tc O Tc O O O O Tc O O O O Tc O O O Tc O O O O O O Tc O Tc O O O O O O O", "tags": "011101000101001110010010000011001100010010101110111010100001101011110111112211121121222211222112111112122111222222221111121112121221121222211222111111111111111111111111111111111111", "positions_angstrom": [[2.293, 9.936, 7.474], [7.932, 0.5, 10.13], [5.152, 7.518, 12.311], [3.069, 4.98, 11.204], [10.026, 10.475, 7.679], [9.403, 6.32, 12.592], [7.614, 9.796, 6.37], [3.198, 8.731, 6.88], [0.568, 2.601, 8.947], [3.671, 1.036, 12.74], [9.346, 1.275, 5.582], [3.267, 9.981, 13.014], [1.461, 1.271, 8.955], [9.196, 4.045, 5.714], [5.544, 2.814, 12.354], [6.342, 5.996, 10.049], [6.69, 7.389, 12.898], [6.15, 9.936, 8.526], [1.002, 10.329, 8.374], [6.818, 3.641, 11.818], [3.392, 6.002, 7.756], [3.493, 7.612, 8.032], [7.274, 4.847, 12.798], [0.441, 7.893, 6.079], [5.853, 1.203, 6.564], [0.282, 7.858, 7.721], [1.754, 5.787, 7.822], [6.083, 5.442, 7.021], [7.75, 6.489, 10.693], [5.378, 0.532, 10.911], [0.398, 6.431, 8.531], [9.341, 2.633, 6.503], [6.29, 4.412, 10.459], [3.712, 2.578, 10.484], [2.081, 8.043, 5.807], [0.166, 2.857, 7.405], [4.703, 9.292, 6.398], [3.079, 3.966, 9.958], [6.062, 10.117, 6.909], [10.09, 9.16, 5.498], [2.512, 4.598, 13.773], [6.029, 2.026, 9.025], [2.806, 5.721, 12.573], [9.2, 10.286, 6.274], [0.844, 9.504, 9.754], [1.53, 3.742, 9.549], [0.541, 9.833, 11.314], [9.614, 5.577, 7.936], [10.108, 0.652, 11.568], [4.56, 1.756, 11.618], [9.724, 2.51, 9.811], [6.267, 6.156, 8.464], [4.138, 6.476, 13.065], [4.55, 5.86, 6.555], [1.927, 9.822, 12.115], [10.116, 6.56, 5.567], [7.469, 5.895, 6.248], [5.995, 3.833, 7.025], [8.076, 2.392, 7.483], [6.384, 0.571, 9.666], [4.449, 8.956, 12.486], [9.087, 5.544, 6.359], [8.952, 1.546, 10.843], [3.85, 4.76, 8.726], [10.212, 8.54, 11.806], [1.5, 6.656, 12.46], [5.225, 6.962, 10.764], [0.098, 6.988, 11.706], [6.465, 2.39, 7.507], [8.051, 2.587, 11.7], [0.307, 6.522, 10.138], [7.807, 6.313, 12.324], [6.173, 6.875, 23.617], [2.156, 0.546, 19.604], [4.354, 0.3, 25.62], [7.846, 1.561, 27.199], [2.747, 9.745, 23.831], [0.398, 10.169, 22.948], [1.209, 6.337, 23.648], [6.092, 2.712, 27.628], [8.744, 6.315, 23.03], [4.132, 3.906, 20.012], [9.592, 4.147, 26.097], [6.49, 4.265, 23.73], [4.353, 5.549, 25.615], [9.599, 0.271, 27.573], [0.842, 0.305, 25.616], [4.348, 6.809, 27.196], [2.842, 2.367, 20.414], [8.316, 2.344, 19.413], [9.601, 7.962, 27.626], [7.849, 8.277, 25.813], [4.35, 8.276, 25.808], [3.019, 7.085, 23.733], [6.937, 0.076, 20.099], [4.346, 1.561, 27.199], [0.815, 8.556, 16.159], [4.405, 0.454, 23.543], [6.142, 9.604, 23.991], [2.944, 8.506, 22.093], [1.763, 10.064, 21.271], [0.843, 1.562, 27.198], [6.978, 5.682, 21.071], [0.842, 3.029, 25.806], [0.845, 6.812, 27.193], [7.551, 8.37, 21.455], [2.527, 7.822, 20.11], [2.912, 8.988, 16.405], [6.102, 0.271, 27.571], [4.345, 3.023, 25.804], [2.595, 5.52, 27.558], [9.598, 9.399, 26.1], [7.841, 5.555, 25.616], [2.594, 4.142, 26.094], [7.843, 3.028, 25.808], [0.837, 5.552, 25.613], [0.946, 8.103, 22.708], [0.42, 3.509, 20.75], [9.039, 6.928, 16.5], [9.777, 1.811, 20.856], [0.343, 1.18, 19.397], [2.596, 7.959, 27.624], [4.282, 6.973, 21.566], [4.526, 5.84, 23.248], [7.434, 7.194, 18.851], [6.096, 5.52, 27.572], [9.479, 0.046, 21.683], [6.096, 7.961, 27.63], [2.038, 3.199, 22.349], [6.101, 9.395, 26.102], [7.854, 0.304, 25.618], [0.73, 5.277, 19.948], [7.535, 8.332, 23.541], [6.094, 4.146, 26.099], [2.435, 4.512, 23.951], [9.593, 2.713, 27.626], [2.596, 0.27, 27.567], [7.847, 6.809, 27.2], [2.595, 2.711, 27.624], [3.265, 1.97, 23.234], [9.401, 9.183, 24.0], [0.848, 8.279, 25.802], [9.592, 5.521, 27.568], [2.599, 9.395, 26.099], [8.111, 4.674, 23.154], [2.364, 10.191, 17.792], [7.768, 9.49, 16.099], [10.209, 7.818, 17.307], [9.469, 3.985, 23.979], [2.486, 5.094, 15.534], [5.608, 2.476, 19.85], [2.684, 6.792, 15.496], [9.115, 2.538, 16.669], [9.508, 8.962, 18.318], [7.887, 6.977, 20.435], [0.66, 6.745, 18.298], [8.33, 3.718, 21.767], [9.58, 6.601, 20.472], [4.295, 0.272, 19.46], [8.549, 3.373, 18.004], [6.431, 1.204, 17.092], [7.123, 4.17, 17.628], [4.937, 9.335, 16.508], [5.535, 0.828, 20.571], [6.088, 0.422, 14.466], [3.701, 4.349, 16.415], [1.008, 4.685, 16.192], [2.96, 9.718, 14.564], [9.746, 4.539, 18.533], [2.562, 4.997, 19.359], [6.334, 10.374, 16.044], [0.585, 1.782, 22.62], [4.058, 7.175, 19.401], [4.458, 9.922, 21.764], [5.836, 1.384, 22.248], [5.022, 5.678, 19.317], [5.21, 8.367, 19.493], [4.093, 4.31, 21.875], [1.27, 5.469, 21.908], [3.5, 7.385, 17.755]]}, "run_times": ["melt and quench of 2 cells with the learned potential PET-MAD, 64 runs (180 atoms): 2,883 to 8,793 s each on 4 vCPUs (AMD EPYC, Intel Xeon).", "r²SCAN relaxation, 114 runs (180 atoms): 167 to 1,161 s each on 16 vCPUs (AMD EPYC, Intel Xeon).", "HSE06 single point, 4 runs (180 atoms): 916 to 1,909 s each on 16 vCPUs (AMD EPYC, Intel Xeon).", "r²SCAN relaxation (180 atoms): 895 s on 16 vCPUs (AMD EPYC)."]}